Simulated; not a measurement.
{"formula": "La4InGe", "space_group": "P2_1/m", "property": "electric field gradients and quadrupole couplings", "method": {"name": "r²SCAN", "program": "dft", "known_error": "These runs use the DFT code's usual PAW data, as the ground state did."}, "notes": ["The gradients are for atoms at rest. Vzz is the tensor's principal value of largest size. A coupling is the size of eQVzz/h, for the isotope's tabulated quadrupole moment Q (Stone, IAEA, INDC(NDS)-0833, 2021). A site's number counts its element's sites in the structure's order.", "Spin–orbit coupling is left out, which can move the gradients at and beside In. In our tests it moved some heavy elements' by next to nothing, and Bi's in Bi₂Se₃ by over half.", "At La1, La2, La3 and Ge, a coarser mesh of k-points may change the gradient by up to a quarter, or by 0.04 × 10²¹ V/m² where it is small.", "The gradients are those of the magnetic state, whose order, uneven filling of the orbitals or slight distortion can give a site a gradient or an asymmetry that the structure's symmetry forbids. Where it makes a site's atoms differ, the largest is given. An NQR line leaves out the hyperfine field of that order, which would split it.", "The remaining notes are on the crystal's structure and ground state.", "r²SCAN can give a metal moments that are too large, or that the real one lacks, and can choose the wrong order."], "structure": {"cell": {"a": 6.01, "b": 7.087, "c": 9.155, "beta": 100.68}, "sites": [["La", "2e", 0.1639, 0.25, 0.0471], ["La", "2e", 0.8021, 0.25, 0.6286], ["La", "4f", 0.3331, 0.5206, 0.7418], ["In", "2e", 0.226, 0.25, 0.4169], ["Ge", "2e", 0.6586, 0.25, 0.9503]], "relaxed_in": "r²SCAN", "starting_structure": "a calculated one from the Alexandria database"}, "values": {"sites": {"La1": {"Vzz_1e21_V_per_m2": -11.3, "asymmetry": 0.42, "isotope": "139La", "quadrupole_coupling_size_MHz": 56.1, "highest_NQR_line_MHz": 11.8}, "La2": {"Vzz_1e21_V_per_m2": 7.48, "asymmetry": 0.33, "isotope": "139La", "quadrupole_coupling_size_MHz": 37.3, "highest_NQR_line_MHz": 7.89}, "La3": {"Vzz_1e21_V_per_m2": 12.4, "asymmetry": 0.68, "isotope": "139La", "quadrupole_coupling_size_MHz": 61.9, "highest_NQR_line_MHz": 12.6}, "In": {"Vzz_1e21_V_per_m2": 1.85, "asymmetry": 0.33, "Vzz_axis": "at 80° to its shortest bond (to La)", "isotope": "115In", "quadrupole_coupling_size_MHz": 34.6, "highest_NQR_line_MHz": 5.72}, "Ge": {"Vzz_1e21_V_per_m2": 5.27, "asymmetry": 0.41, "isotope": "73Ge", "quadrupole_coupling_size_MHz": 25.0, "highest_NQR_line_MHz": 4.11}}}, "ground_state": {"method": "r²SCAN", "program": "dft", "energy_above_hull_meV_per_atom": 44, "magnetic_order": "ferromagnetic"}, "run_times": {"this_property": ["r²SCAN single point with electric field gradients (12 atoms, 528 k-points, spin-polarised): 6.5 min on 16 vCPUs (Intel Xeon).", "r²SCAN single point with electric field gradients on a coarser k-mesh as a check (12 atoms, 240 k-points, spin-polarised): 1.7 min on 16 vCPUs (Intel Xeon).", "Together these used 2.2 vCPU-hours."]}}